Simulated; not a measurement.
{"formula": "Rb2PaTaO6", "space_group": "P4mm", "property": "spin–orbit splittings at the band edges", "method": {"name": "r²SCAN with spin–orbit coupling", "program": "dft", "known_error": "In our tests on 11 semiconductors with no atom heavier than tellurium, r²SCAN's split-off energies were typically 5% under the measured ones (in Carrier and Wei, arXiv:cond-mat/0403409), while its gaps are usually too narrow, and its spin splittings have had only one test against measurement (Sakano et al., arXiv:1205.3005)."}, "notes": ["The bands, and so the gap, were made self-consistent with spin–orbit coupling, with no atom moved.", "Coordinates of k are in the reciprocal axes of the conventional cell.", "The remaining notes are on the crystal's structure and ground state.", "Few compounds of Pa have been made, so a missing competing phase is likelier than usual.", "Where empty 5f levels set the gap, that in r²SCAN can be far narrower than a hybrid functional's, and we haven't tested it against measurement.", "With spin–orbit coupling a gap in r²SCAN is usually too narrow, so it needn't be nearer the real one than the gap without."], "values": {"r²SCAN_gap_without_the_coupling_eV": 3.38, "r²SCAN_gap_with_the_coupling_eV": 3.23, "valence_top_at": "near k = (0.5, 0.4, 0)", "conduction_bottom_at": "near k = (0.17, 0, 0.5)", "valence_spin_splitting_meV": 100, "valence_spin_splitting_coefficient_α_eV_Å": 0.5, "conduction_spin_splitting_meV": 9, "conduction_spin_splitting_coefficient_α_eV_Å": "under 0.05"}, "structure": {"cell": {"a": 5.912, "c": 4.361}, "sites": [["Rb", "2c", 0.5, 0, 0], ["Pa", "1a", 0, 0, 0.487], ["Ta", "1b", 0.5, 0.5, 0.54], ["O", "1a", 0, 0, 0.9857], ["O", "1b", 0.5, 0.5, 0.9584], ["O", "4d", 0.2626, 0.2626, 0.4818]], "relaxed_in": "r²SCAN", "starting_structure": "a calculated one from the Alexandria database"}, "ground_state": {"method": "r²SCAN", "program": "dft", "energy_above_hull_meV_per_atom": 12, "magnetic_order": "none"}, "notes_on_the_results": {"notes": ["Without the coupling, the valence edge at Z has three levels within 264 meV. With it, the second pair of levels there lies 255 meV lower than the first, and the third 269 meV lower. The closest fit to one threefold level has a split-off energy of 20 meV. That doesn't count as a value, since unrelated levels can fit so small an energy by chance.", "Without the coupling, the conduction edge at Z has three levels within 370 meV. With it, the second pair of levels there lies 351 meV higher than the first, and the third 770 meV higher. The closest fit to one threefold level has a split-off energy of 525 meV, with the reverse of the coupling's sign in p orbitals. That doesn't count as a value, since they may be unrelated f levels of Pa.", "Spins at the valence edge: the band's two branches lie 101 meV apart. The edge lies 0.111 Å⁻¹ from M, where time reversal makes them meet, and 31 meV higher than the band there. Near M they part by 2αk, with a linear coefficient α of 0.50 eV Å across [0 0 1] and next to nothing along it. The spins circle round the point at right angles to k, in Rashba's pattern. Their component along any one axis makes up at most 50% of their squared length, with each direction of k weighted by its splitting squared. Rashba's pattern makes up 100% of the spins' squared length, with the same weights.", "Spins at the conduction edge: the band's two branches lie 9.0 meV apart. The edge lies 0.177 Å⁻¹ from Z, where time reversal makes them meet, and 4.2 meV lower than the band there. Near Z they have no splitting that is linear in k, or one with a coefficient under 0.05 eV Å. The fit gives about 0.034, which is too small to be resolved here."]}, "run_times": {"this_property": ["r²SCAN+SOC single point with band energies (10 atoms, 54 k-points, with a search for the band edges over many further k-points): 25 s on 16 vCPUs (Intel Xeon)."]}}